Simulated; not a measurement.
{"formula": "Ti4Rh15Sn", "space_group": "P4/mmm", "property": "optical response and colour of a metal", "method": {"name": "r²SCAN", "program": "dft", "known_error": "In our tests on 21 metals, its reflectance near 633 nm missed the measured one by 4 percentage points in the median, but by 19 to 28 in copper, TiN and AuAl₂, and in an earlier test by 38 in VN."}, "notes": ["The spectrum is that of independent particles, without local fields or spin–orbit coupling. The free electrons' damping isn't calculated, but taken as 0.1 eV. The transitions between bands are smeared by 0.1 eV, and their lifetimes, which would smooth peaks and dips, are left out.", "A reflectance is a flat surface's at normal incidence, and the colour is that of its mirror reflection in daylight. They and ε are means over polarisations. The film is free-standing and has that mean ε, and the sunlight is AM1.5G. The sphere is far smaller than the wavelength, and a value for a range is a mean over photon energy. The dip is the lowest clear local minimum from 390 to 750 nm, and its place is only rough.", "The lowest plasmon is taken as the first energy at which ε₁ rises through zero with an ε₂ under 2, or under 5 if that zero is sharp. The strongest peak of energy loss can lie far higher. Over 8 eV ε₁ often grazes zero, so the plasmon can be many eV wide, and another zero could have counted. Its energy hasn't been tested against measurement."], "structure": {"cell": {"a": 3.842, "c": 19.215}, "sites": [["Ti", "2g", 0, 0, 0.2018], ["Ti", "2g", 0, 0, 0.4011], ["Rh", "1c", 0.5, 0.5, 0], ["Rh", "2e", 0, 0.5, 0.5], ["Rh", "2h", 0.5, 0.5, 0.2038], ["Rh", "2h", 0.5, 0.5, 0.401], ["Rh", "4i", 0, 0.5, 0.1062], ["Rh", "4i", 0, 0.5, 0.3025], ["Sn", "1a", 0, 0, 0]], "relaxed_in": "r²SCAN", "starting_structure": "a guess, made by putting other elements into another crystal's structure, and relaxing or resizing it with learned potentials"}, "values": {"unscreened_plasma_energy_of_free_electrons_eV": 4.53, "least_unscreened_plasma_energy_over_polarisations_eV": 3.54, "polarisation_of_plasmon_and_onset": "across c", "lowest_plasmon_eV": 9.91, "interband_onset_eV": null, "reflectance_percent": {"450 nm": 69, "550 nm": 64, "633 nm": 66, "650 nm": 66}, "permittivity_at_633_nm": {"ε1": -3.8, "ε2": 40}, "dip_in_reflectance": {"wavelength_nm": 530, "reflectance_percent": 64}, "interband_ε2": {"0.5 eV": 68, "0.75 eV": 50, "1 eV": 61, "1.25 eV": 52, "1.5 eV": 43, "2 eV": 39, "3 eV": 26, "5 eV": 6.9}, "plasmonic_quality_−ε1/ε2_at_633_nm": 0.09, "colour_CIELAB": {"L*": 84, "a*": 2, "b*": -3, "C*": 4}, "sunlight_absorbed_by_an_opaque_piece_percent": 32, "daylight_through_a_10_nm_film_percent": 10, "width_of_hyperbolic_range_eV": 0.0, "absorption_of_a_small_sphere_in_water_um2_per_um3": {"400 to 700 nm": 7.4, "700 to 1350 nm": 2.9}, "mean_interband_ε2_from_800_to_2500_nm": 53}, "ground_state": {"method": "r²SCAN", "program": "dft", "energy_above_hull_meV_per_atom": 2, "magnetic_order": "none"}, "notes_on_the_results": {"notes": ["The free electrons' plasma energy is 4.53 eV (4.9 across c and 3.5 along c). The plasmon is given for light polarised across c, where the crystal conducts best. That polarisation's ε₁ first rises through zero at 0.79 eV, but with an ε₂ of 51 that is too damped to count as a plasmon. The lowest zero that is sharp, or has little loss, is the plasmon at 9.91 eV.", "For light polarised across c, the ε₂ of the transitions between bands is already over 1 at 0.3 eV, the lowest energy that is looked at, so no onset is given. A clear window, in which it stays under 1 just above the plasmon, is looked for only where the plasmon lies under 5 eV.", "The absorption of a small sphere of it in water has no strong, clear peak between 0.5 and 5 eV, but rises to 66 μm² per μm³ by 5 eV. The sphere's plasmon needs ε₁ near −3.5 and a small ε₂.", "From 1.67 eV to 1.79 eV, ε₁ is negative for one polarisation and positive for another, and that is the widest of several such stretches. But to count as hyperbolic it has to be larger in size than ε₂ in both, and no such range is 0.05 eV wide. Within that stretch it comes nearest at 1.73 eV, where ε is 2.5 + 46i across c and −2.4 + 46i along c."]}, "run_times": {"this_property": ["r²SCAN single point with independent-particle optics (20 atoms, 256 k-points, 128-point k-mesh for the optics, 347 bands, k·p interpolation between the k-points): 7.1 min on 4 vCPUs (Intel Xeon)."]}}